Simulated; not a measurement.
{"material": "amorphous Lu₀.₉Al₀.₁O₁.₅ on monolayer MoS₂", "family": "amorphous insulators on monolayer channels", "design": {"channel": "MoS2", "host": "Lu", "guest": "Al", "share": 0.1, "nitrogen": 0}, "what": "one periodic stack of amorphous Lu₀.₉Al₀.₁O₁.₅ and monolayer MoS₂, with two interfaces", "formula": "Al4Lu40Mo12H8O70S24", "method": "A stack is periodic, with one perfect trigonal prismatic sheet of 12 formula units between the two faces of a film of the insulator. The film was melted and quenched alone by the learned potential PET-MAD, with every mass set to 25 u, and four hydrogens on each face, which extra anions balance (two H₂O in an oxide). Restraints kept it within 21 Å, the anions apart, and each hydrogen on an anion near its face. That potential, with D3's dispersion, laid the sheet on the film and set the stack's height. Then r²SCAN+rVV10 relaxed its atoms for up to about eight steps at Γ, and r²SCAN at one other k-point lined up the sheet and the film's middle by the potentials at their atoms. The insulator's edges are medians over 6 cells of the glass alone, which PET-MAD quenched and r²SCAN relaxed. They are from PBE0 with 1/ε∞ of exact exchange, in one snapshot of PET-MAD's zero-point and 300 K vibrations. The sheet is cut from the 2H crystal, as r²SCAN+rVV10 relaxes that. Its edges are the free sheet's in HSE06, each moved as spin–orbit coupling moves r²SCAN's. The code is our DFT code, but for the crystal, the spin–orbit shifts and the glass's ε∞, which are VASP's.", "check_against_measurements": {"summary": "This method failed its check, against 20 barriers for holes by photoemission on MoS₂ and WS₂ of one or more layers. A change of insulator was 1.31 eV off (root mean square), where 0.5 was allowed and predicting no change gives 1.28. The values were 1.0 eV off, and the worst, one each of TiO₂ and ZnO, 2.5 eV. Three changes of channel on silica were 0.95 eV off, against 0.57. Six conduction edges by internal photoemission were from 0.4 eV too low to 1.4 eV too high. These figures are from before hydrogen was tethered to the anions in the melt. The channel's gap, which the barrier for electrons subtracts, is unchecked, as are the density, the permittivity and the bonds.", "properties": {}}, "caveats": ["The barriers rest on the dipoles of the film's faces, which the potential and the assumed amount of hydrogen set, and the standard errors leave that out. The potential feels no long-range field, and nothing keeps a film unpolarised. So a stack's barriers are for the film's middle, between faces whose own can differ by 2 eV. An insulator that is grown on a sheet may meet it quite differently, and its screening of the sheet's gap isn't included.", "A stack has a gap if r²SCAN gives it over 0.3 eV at its one k-point. The others are averaged in, and the mean is unsound if they are the majority.", "By our own rule, a cell is partly crystallised if its cations' strongest Bragg peak is over half a perfect crystal's. Glassy ones have 0.15 to 0.4 of it, and some lie between.", "The hybrid's gaps of these glasses can miss those of real films by about 2 eV either way. Silica's is 9.9 eV against a measured 8.9 (Afanas'ev and Stesmans, 2000).", "The quick quench leaves defects in some films, such as molecules of water, or silicon with under four anions."], "this_stack": {"electron_barrier_ev": 3.2, "hole_barrier_ev": 0.434, "r2scan_gap_at_one_k_point_ev": 1.31}, "mean_of_all_stacks": {"electron_barrier_ev": 3.189, "hole_barrier_ev": 0.446, "percent_with_a_gap": 100.0}, "partly_crystallised": false, "strongest_bragg_peak_of_the_cations": 0.3, "closest_pair_across_without_hydrogen": {"atoms": "S–Lu", "angstrom": 2.89}, "hydrogens_on_no_anion": 0, "oxygens_with_two_or_more_hydrogens": 0, "quench_ps": 15.0, "structure_from_learned_potential": {"lattice_angstrom": [[11.0, 0.0, 0.0], [-5.5, 9.526, 0.0], [0.0, 0.0, 22.971]], "sites_fractional": [["Mo", 0.1322, 0.6519, 0.0724], ["S", 0.8008, 0.3177, 0.0021], ["S", 0.7998, 0.3195, 0.138], ["Mo", 0.3042, 0.9867, 0.0702], ["S", 0.9685, 0.6509, 0.0021], ["S", 0.9619, 0.6499, 0.1371], ["Mo", 0.1336, 0.1555, 0.0681], ["S", 0.8002, 0.8187, 0.0016], ["S", 0.8019, 0.8189, 0.1375], ["Mo", 0.3023, 0.4881, 0.0708], ["S", 0.9658, 0.1534, 0.0016], ["S", 0.9676, 0.1514, 0.1375], ["Mo", 0.4687, 0.8186, 0.072], ["S", 0.1326, 0.4865, 0.0057], ["S", 0.1326, 0.484, 0.1389], ["Mo", 0.4682, 0.3195, 0.0687], ["S", 0.1369, 0.9861, 0.0015], ["S", 0.1341, 0.9883, 0.1343], ["Mo", 0.635, 0.6521, 0.0697], ["S", 0.3011, 0.3238, 0.0019], ["S", 0.3001, 0.3204, 0.1359], ["Mo", 0.8014, 0.9856, 0.07], ["S", 0.468, 0.6539, 0.003], ["S", 0.4706, 0.6525, 0.1388], ["Mo", 0.635, 0.153, 0.0701], ["S", 0.3004, 0.8155, 0.005], ["S", 0.3011, 0.8201, 0.1394], ["Mo", 0.7994, 0.4837, 0.0691], ["S", 0.4684, 0.1517, 0.0017], ["S", 0.469, 0.1539, 0.1372], ["Mo", 0.9655, 0.8169, 0.0689], ["S", 0.6344, 0.4861, 0.001], ["S", 0.6343, 0.4854, 0.1372], ["Mo", 0.9646, 0.3169, 0.0708], ["S", 0.6324, 0.9842, 0.0037], ["S", 0.637, 0.9876, 0.1385], ["O", 0.7667, 0.6298, 0.6244], ["Al", 0.2797, 0.3966, 0.5516], ["O", 0.3214, 0.788, 0.5151], ["O", 0.9392, 0.5015, 0.307], ["Lu", 0.2619, 0.8202, 0.2811], ["O", 0.1577, 0.5276, 0.4488], ["Lu", 0.054, 0.7211, 0.7462], ["Lu", 0.5085, 0.338, 0.8234], ["O", 0.8551, 0.2215, 0.3998], ["O", 0.9553, 0.0862, 0.6573], ["Lu", 0.5038, 0.2589, 0.5677], ["O", 0.3875, 0.0881, 0.6211], ["Lu", 0.5982, 0.901, 0.6854], ["O", 0.9898, 0.6599, 0.5236], ["O", 0.1007, 0.2838, 0.5391], ["O", 0.6996, 0.87, 0.3527], ["Lu", 0.9097, 0.0835, 0.3309], ["Lu", 0.2001, 0.3074, 0.8444], ["Lu", 0.8563, 0.0532, 0.7987], ["Lu", 0.5649, 0.914, 0.5535], ["O", 0.4491, 0.7939, 0.8016], ["O", 0.8918, 0.371, 0.5292], ["Lu", 0.5111, 0.4406, 0.428], ["O", 0.9079, 0.3394, 0.65], ["Lu", 0.7722, 0.3186, 0.3375], ["O", 0.2379, 0.6035, 0.2762], ["O", 0.4052, 0.3833, 0.5971], ["Al", 0.6318, 0.6838, 0.3448], ["Lu", 0.121, 0.0154, 0.2569], ["O", 0.6274, 0.4736, 0.513], ["Lu", 0.2584, 0.7138, 0.8432], ["O", 0.6373, 0.2547, 0.8555], ["O", 0.7447, 0.1222, 0.292], ["Al", 0.0965, 0.2014, 0.6987], ["O", 0.3865, 0.103, 0.805], ["O", 0.0553, 0.2309, 0.7706], ["O", 0.5344, 0.0376, 0.7289], ["O", 0.9494, 0.9051, 0.3149], ["O", 0.6539, 0.5622, 0.8029], ["O", 0.3324, 0.2184, 0.2507], ["Lu", 0.7251, 0.2226, 0.4693], ["O", 0.0307, 0.0674, 0.8605], ["O", 0.6864, 0.6157, 0.2898], ["O", 0.167, 0.5995, 0.7552], ["Lu", 0.5534, 0.9453, 0.347], ["O", 0.3034, 0.5574, 0.5761], ["Lu", 0.2793, 0.3683, 0.3102], ["O", 0.3502, 0.4371, 0.4794], ["O", 0.5766, 0.7344, 0.5077], ["Al", 0.0396, 0.843, 0.5206], ["O", 0.2346, 0.1737, 0.707], ["Lu", 0.3613, 0.0798, 0.7138], ["O", 0.6815, 0.0766, 0.6255], ["Lu", 0.7525, 0.8894, 0.4526], ["O", 0.9025, 0.8274, 0.4779], ["Lu", 0.9016, 0.6793, 0.2965], ["Lu", 0.3939, 0.6618, 0.4489], ["O", 0.5239, 0.1045, 0.5125], ["O", 0.4163, 0.8217, 0.631], ["O", 0.5449, 0.8942, 0.4399], ["O", 0.215, 0.8714, 0.6978], ["O", 0.3709, 0.9194, 0.8865], ["Lu", 0.2486, 0.8718, 0.6092], ["O", 0.7759, 0.0608, 0.5113], ["O", 0.6697, 0.3491, 0.6212], ["O", 0.1956, 0.4957, 0.8754], ["Lu", 0.5416, 0.6692, 0.7846], ["O", 0.0862, 0.1833, 0.2776], ["Lu", 0.3853, 0.3895, 0.6961], ["O", 0.8047, 0.2033, 0.7631], ["Lu", 0.4364, 0.1629, 0.3194], ["O", 0.6236, 0.3414, 0.2849], ["O", 0.5402, 0.3289, 0.725], ["O", 0.109, 0.6317, 0.6239], ["O", 0.1873, 0.946, 0.4756], ["O", 0.327, 0.2394, 0.8812], ["O", 0.0611, 0.8945, 0.592], ["O", 0.985, 0.0695, 0.4152], ["O", 0.1235, 0.8006, 0.8296], ["O", 0.9906, 0.7018, 0.3846], ["O", 0.7154, 0.8726, 0.7532], ["O", 0.3182, 0.7806, 0.3708], ["Lu", 0.5894, 0.6118, 0.5772], ["O", 0.4492, 0.58, 0.3663], ["Lu", 0.5392, 0.0292, 0.825], ["Lu", 0.2411, 0.0071, 0.8703], ["O", 0.544, 0.115, 0.3873], ["Lu", 0.8305, 0.597, 0.4548], ["O", 0.9002, 0.7716, 0.7227], ["O", 0.8771, 0.5006, 0.7249], ["O", 0.1251, 0.3705, 0.36], ["O", 0.2281, 0.9839, 0.3319], ["O", 0.4564, 0.9898, 0.2749], ["O", 0.3687, 0.2858, 0.3688], ["Lu", 0.9967, 0.3895, 0.7347], ["O", 0.7214, 0.0274, 0.8686], ["Lu", 0.6918, 0.23, 0.6896], ["Lu", 0.1327, 0.5748, 0.5341], ["Lu", 0.0636, 0.926, 0.3975], ["O", 0.4874, 0.6216, 0.6936], ["O", 0.0811, 0.8025, 0.2432], ["Lu", 0.1188, 0.5637, 0.3612], ["Lu", 0.8975, 0.1895, 0.5881], ["O", 0.6908, 0.6513, 0.4115], ["O", 0.1798, 0.3836, 0.6792], ["Lu", 0.3778, 0.9534, 0.451], ["Lu", 0.2782, 0.6145, 0.6661], ["Lu", 0.888, 0.8632, 0.6455], ["O", 0.372, 0.4318, 0.7894], ["Lu", 0.7289, 0.5591, 0.7181], ["O", 0.6857, 0.8325, 0.612], ["O", 0.7211, 0.3919, 0.4162], ["Lu", 0.0585, 0.2845, 0.4448], ["Lu", 0.8757, 0.5042, 0.6035], ["H", 0.7068, 0.1044, 0.253], ["H", 0.1743, 0.5517, 0.2448], ["H", 0.6338, 0.436, 0.2818], ["H", 0.3933, 0.2514, 0.2174], ["H", 0.7142, 0.0039, 0.9092], ["H", 0.1693, 0.487, 0.9162], ["H", 0.7347, 0.2991, 0.8655], ["H", 0.9964, 0.0384, 0.8995]]}, "structure_after_r2scan": {"lattice_angstrom": [[11.0, 0.0, 0.0], [-5.5, 9.526, 0.0], [0.0, 0.0, 22.971]], "sites_fractional": [["Mo", 0.0778, 0.6237, 0.0715], ["S", 0.7467, 0.29, 0.001], ["S", 0.7431, 0.2872, 0.1373], ["Mo", 0.2472, 0.9558, 0.0682], ["S", 0.9124, 0.6222, 0.0019], ["S", 0.9092, 0.6225, 0.1385], ["Mo", 0.0792, 0.1252, 0.0676], ["S", 0.7459, 0.7884, 0.0003], ["S", 0.7447, 0.7892, 0.1368], ["Mo", 0.2457, 0.4573, 0.0692], ["S", 0.9118, 0.1244, 0.0004], ["S", 0.912, 0.1208, 0.1368], ["Mo", 0.4128, 0.7891, 0.0684], ["S", 0.076, 0.4571, 0.0039], ["S", 0.0781, 0.4549, 0.1385], ["Mo", 0.4109, 0.2891, 0.0675], ["S", 0.0796, 0.9559, 0.0002], ["S", 0.0803, 0.9594, 0.1351], ["Mo", 0.579, 0.6224, 0.0685], ["S", 0.2447, 0.2927, 0.9998], ["S", 0.245, 0.2904, 0.1357], ["Mo", 0.7458, 0.9555, 0.0681], ["S", 0.4123, 0.6224, 0.0004], ["S", 0.4136, 0.6232, 0.137], ["Mo", 0.5789, 0.122, 0.0676], ["S", 0.2431, 0.7854, 0.0014], ["S", 0.2491, 0.7915, 0.1374], ["Mo", 0.7448, 0.4552, 0.0694], ["S", 0.4119, 0.1225, 0.9995], ["S", 0.4134, 0.1227, 0.1352], ["Mo", 0.9114, 0.7886, 0.0692], ["S", 0.5795, 0.4556, 0.0002], ["S", 0.5766, 0.4547, 0.1366], ["Mo", 0.9104, 0.288, 0.07], ["S", 0.5781, 0.9546, 0.9998], ["S", 0.5801, 0.9565, 0.1362], ["O", 0.7746, 0.6334, 0.6311], ["Al", 0.3, 0.404, 0.5526], ["O", 0.3371, 0.7929, 0.5143], ["O", 0.9563, 0.5111, 0.3025], ["Lu", 0.2794, 0.8301, 0.2885], ["O", 0.1832, 0.5341, 0.4489], ["Lu", 0.0842, 0.7426, 0.7436], ["Lu", 0.5254, 0.3488, 0.825], ["O", 0.8216, 0.1705, 0.393], ["O", 0.9772, 0.0969, 0.6599], ["Lu", 0.528, 0.2717, 0.5654], ["O", 0.4187, 0.1069, 0.6227], ["Lu", 0.6164, 0.905, 0.6847], ["O", 0.9909, 0.6538, 0.5264], ["O", 0.1299, 0.2681, 0.5401], ["O", 0.7123, 0.8738, 0.3521], ["Lu", 0.9261, 0.0922, 0.3308], ["Lu", 0.2169, 0.3219, 0.8452], ["Lu", 0.8731, 0.072, 0.7967], ["Lu", 0.588, 0.923, 0.553], ["O", 0.471, 0.8005, 0.8236], ["O", 0.9394, 0.3556, 0.5134], ["Lu", 0.5163, 0.4528, 0.4247], ["O", 0.9357, 0.356, 0.6476], ["Lu", 0.7951, 0.324, 0.3319], ["O", 0.2424, 0.6001, 0.2815], ["O", 0.4349, 0.4039, 0.5977], ["Al", 0.6456, 0.6901, 0.3395], ["Lu", 0.1372, 0.0222, 0.2574], ["O", 0.6437, 0.4788, 0.5063], ["Lu", 0.2652, 0.7189, 0.8482], ["O", 0.6494, 0.2619, 0.8607], ["O", 0.7626, 0.1274, 0.2844], ["Al", 0.1223, 0.2154, 0.6991], ["O", 0.401, 0.1136, 0.8067], ["O", 0.0781, 0.2426, 0.7707], ["O", 0.5575, 0.0454, 0.7329], ["O", 0.9669, 0.9123, 0.3151], ["O", 0.6706, 0.5755, 0.8109], ["O", 0.3463, 0.2342, 0.2493], ["Lu", 0.7352, 0.216, 0.4664], ["O", 0.0448, 0.082, 0.8616], ["O", 0.7026, 0.6341, 0.2799], ["O", 0.1906, 0.6172, 0.7582], ["Lu", 0.588, 0.9766, 0.3505], ["O", 0.3054, 0.5562, 0.5775], ["Lu", 0.2701, 0.3763, 0.3127], ["O", 0.3772, 0.4606, 0.4826], ["O", 0.6006, 0.7453, 0.5038], ["Al", 0.044, 0.8382, 0.5217], ["O", 0.2639, 0.1933, 0.706], ["Lu", 0.3875, 0.0963, 0.7144], ["O", 0.7079, 0.083, 0.6263], ["Lu", 0.7753, 0.9095, 0.4502], ["O", 0.9095, 0.824, 0.4771], ["Lu", 0.9141, 0.6862, 0.2969], ["Lu", 0.4134, 0.679, 0.4483], ["O", 0.5387, 0.1081, 0.5142], ["O", 0.4375, 0.8335, 0.6287], ["O", 0.5677, 0.9153, 0.442], ["O", 0.2442, 0.8905, 0.6955], ["O", 0.3742, 0.9317, 0.8931], ["Lu", 0.2762, 0.8909, 0.606], ["O", 0.8006, 0.0669, 0.5124], ["O", 0.706, 0.3515, 0.6105], ["O", 0.189, 0.4959, 0.8783], ["Lu", 0.5549, 0.6805, 0.7908], ["O", 0.0975, 0.1894, 0.2737], ["Lu", 0.4124, 0.4105, 0.6962], ["O", 0.8318, 0.2292, 0.7627], ["Lu", 0.4459, 0.1771, 0.3222], ["O", 0.6388, 0.3537, 0.2888], ["O", 0.5686, 0.3493, 0.7255], ["O", 0.1339, 0.6529, 0.6239], ["O", 0.1949, 0.9432, 0.4785], ["O", 0.3434, 0.2535, 0.8839], ["O", 0.0715, 0.8915, 0.593], ["O", 0.0002, 0.0747, 0.4162], ["O", 0.1387, 0.8129, 0.8289], ["O", 0.0159, 0.7083, 0.384], ["O", 0.7275, 0.8821, 0.7572], ["O", 0.3348, 0.7908, 0.3753], ["Lu", 0.6139, 0.6195, 0.5714], ["O", 0.4639, 0.5888, 0.3651], ["Lu", 0.5479, 0.0346, 0.8298], ["Lu", 0.2496, 0.0191, 0.8695], ["O", 0.547, 0.1306, 0.3905], ["Lu", 0.8413, 0.5934, 0.4531], ["O", 0.9266, 0.7935, 0.725], ["O", 0.9051, 0.525, 0.718], ["O", 0.0998, 0.3575, 0.3614], ["O", 0.242, 0.9931, 0.3331], ["O", 0.4712, 0.0011, 0.278], ["O", 0.3675, 0.2943, 0.3688], ["Lu", 0.0227, 0.4062, 0.7329], ["O", 0.7437, 0.0529, 0.8708], ["Lu", 0.7125, 0.237, 0.6863], ["Lu", 0.1446, 0.5803, 0.5331], ["Lu", 0.0769, 0.9308, 0.3993], ["O", 0.4994, 0.6433, 0.7], ["O", 0.0984, 0.8084, 0.2433], ["Lu", 0.1243, 0.575, 0.3667], ["Lu", 0.9231, 0.2004, 0.5876], ["O", 0.7129, 0.6399, 0.3988], ["O", 0.2027, 0.3976, 0.6809], ["Lu", 0.3891, 0.96, 0.452], ["Lu", 0.2978, 0.6283, 0.6646], ["Lu", 0.9055, 0.8751, 0.6464], ["O", 0.3906, 0.4433, 0.7918], ["Lu", 0.7542, 0.5834, 0.7269], ["O", 0.7031, 0.8358, 0.6111], ["O", 0.776, 0.398, 0.4141], ["Lu", 0.0558, 0.2849, 0.453], ["Lu", 0.9025, 0.5348, 0.6157], ["H", 0.7224, 0.106, 0.2458], ["H", 0.1618, 0.5515, 0.2559], ["H", 0.6498, 0.4475, 0.2815], ["H", 0.4212, 0.2761, 0.2213], ["H", 0.7187, 0.9741, 0.8961], ["H", 0.1328, 0.4713, 0.9136], ["H", 0.7483, 0.3013, 0.8668], ["H", 0.0048, 0.0518, 0.9]]}, "definitions": "The barrier for holes is the channel's valence edge less the insulator's, and that for electrons is the insulator's conduction edge less the channel's. By our own rule, the glass's valence edge passes over one filled level for every 20 anions, which in oxides usually puts it 0.2 to 0.7 eV under the highest, and with nitrogen can put it further. Its conduction edge passes over up to as many empty levels that are spread over fewer than ten atoms.", "run_times": ["r²SCAN and HSE06 on the channel in our DFT code, 2 runs (3 to 12 atoms): 8 to 30 s each on 16 vCPUs (AMD EPYC, Intel Xeon).", "melt, quench and vibrations of the glass with PET-MAD, 6 runs (100 atoms): 1,459 to 2,030 s each on 4 vCPUs (AMD EPYC, Intel Xeon).", "r²SCAN relaxation of the glass in our DFT code, 6 runs (100 atoms): 178 to 624 s each on 16 vCPUs (AMD EPYC, Intel Xeon).", "levels of the glass in our DFT code, once with HSE06 and twice with dielectric-dependent PBE0, 6 runs (100 atoms): 453 to 827 s each on 16 vCPUs (AMD EPYC, Intel Xeon).", "melt and quench of the film with PET-MAD, 16 runs (122 atoms): 729 to 2,105 s each on 4 vCPUs (AMD EPYC, Intel Xeon).", "relaxation of the sheet on the film with PET-MAD and D3, 16 runs (158 atoms): 280 to 616 s each on 4 vCPUs (AMD EPYC, Intel Xeon).", "r²SCAN+rVV10 relaxation of the stack in our DFT code, 16 runs (158 atoms): 95 to 241 s each on 16 vCPUs (AMD EPYC, Intel Xeon)."]}